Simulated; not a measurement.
{"formula": "NaBr", "space_group": "Fm-3m", "property": "the optical frequencies, with the atoms that move in each", "method": {"name": "lattice dynamics at Γ, starting from the crystal as relaxed in LDA", "program": "our DFT code", "run_in": "LDA", "as_run": ["Our DFT code calculated the vibrations at Γ by perturbation theory in LDA, for the relaxed crystal."], "in_general": "The harmonic frequencies at the zone centre of the primitive cell are calculated in the ground state's own method and magnetic order, for a metal or an insulator. They leave out the longitudinal shift, anharmonicity and the rest of the zone, so they can't show that a crystal is stable. Against 15 or more crystals' measurements, r²SCAN's and HSE06's highest frequency was typically 2 or 3% off, more if soft. Our DFT code gives the force constants, or VASP the forces on displaced atoms, from which our own scripts take them. The scripts impose the crystal's symmetry and the acoustic sum rule, and find the modes."}, "notes": ["Our DFT code calculated the vibrations at Γ by perturbation theory in LDA, for the relaxed crystal."], "values": {"lowest_optical_vibration_at_Γ_in_cm⁻¹": 153, "highest_vibration_at_Γ_without_the_longitudinal_shift_in_cm⁻¹": 153}, "structure": {"cell": {"a": 5.783}, "sites": [["Na", "4a", 0, 0, 0], ["Br", "4b", 0.5, 0.5, 0.5]], "relaxed_in": "LDA", "starting_structure": "a measured one from the Crystallography Open Database"}, "notes_on_the_results": {"notes": ["Optical vibrations at Γ in cm⁻¹: 153 (×3). Its kinetic energy is 78% Na and 22% Br. In a polar crystal these are the transverse frequencies.", "Each element's frequency in cm⁻¹, if one of its atoms moved in every primitive cell, all in step, with the other atoms held, as a root mean square over sites and directions: Na 135 and Br 72. The root mean square of all the frequencies at Γ, with the three acoustic ones as zero, is 108 cm⁻¹."]}, "run_times": {"this_calculation": ["Our DFT code, LDA DFPT Γ-point phonons with their ground state (2 atoms, 6×6×6 k-mesh): 2 s on 4 vCPUs (Intel Xeon)."]}}